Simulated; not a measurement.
{"formula": "MgNiTiO(PO4)2", "space_group": "Pnma", "property": "Bader charges", "method": {"name": "r²SCAN+U (U = 2.4 eV on Ni and 1.4 eV on Ti), with Bader's analysis of the density", "program": "our DFT code", "known_error": "In our tests on over 100 crystals, our DFT code's and VASP's mean charges of an element differed by 0.01 e in the median, and by about 0.3 e at most, in perchlorates, where our DFT code's match a calculation with all the electrons."}, "notes": ["Sites are numbered by element in the order of the structure's list, and are given only where an element's atoms differ by 0.05 e or more.", "A Bader charge is not an oxidation state: in a salt it's usually smaller, and in an alloy it also counts how the atoms share the space.", "Our own script averages the atoms' charges, and gives any maximum of the density on a bond between two like atoms of a non-metal or metalloid to those atoms.", "The remaining notes are on the crystal's structure and ground state.", "In our tests on oxides of divalent Mn or Ni, the gap in r²SCAN with a U was mostly too narrow, by up to 1.8 eV.", "r²SCAN+U can choose the wrong magnetic order, or give one to a crystal that really has none."], "caution": "The crystal's structure or ground state is in some doubt; see the notes after the results.", "structure": {"cell": {"a": 14.089, "b": 6.283, "c": 7.351}, "sites": [["Mg", "4c", 0.1905, 0.25, 0.0444], ["Ni", "4a", 0, 0, 0], ["Ti", "4c", 0.1181, 0.25, 0.6424], ["P", "4c", 0.3086, 0.25, 0.6229], ["P", "4c", 0.4287, 0.25, 0.142], ["O", "4c", 0.0058, 0.25, 0.5052], ["O", "4c", 0.0683, 0.25, 0.8689], ["O", "4c", 0.2328, 0.25, 0.4717], ["O", "4c", 0.2461, 0.25, 0.7967], ["O", "4c", 0.4759, 0.25, 0.3288], ["O", "8d", 0.1329, 0.5433, 0.1162], ["O", "8d", 0.1368, 0.5581, 0.6191]], "relaxed_in": "r²SCAN+U (U = 2.4 eV on Ni and 1.4 eV on Ti)", "starting_structure": "a calculated one from the Materials Project"}, "values": {"mean_charges_e": {"Mg": 1.8, "Ni": 1.41, "Ti": 2.42, "P": 3.89, "O": -1.49}, "charges_of_unlike_sites_e": {"O1": -1.47, "O2": -1.24, "O3": -1.49, "O4": -1.56, "O5": -1.51, "O6": -1.57, "O7": -1.51}, "mean_basin_volumes_Å3": {"Mg": 5.8, "Ni": 8.9, "Ti": 6.9, "P": 2.7, "O": 15.1}}, "ground_state": {"method": "r²SCAN+U", "program": "our DFT code", "energy_above_hull_meV_per_atom": 37, "magnetic_order": "ferromagnetic", "kind_of_order_is_decided_in_this_method": false}, "notes_on_the_results": {"notes": ["The remaining notes are on the crystal's structure and ground state.", "The crystal's relaxation moved far from the starting structure.", "The magnetic order is undecided, since the lowest states are too close to rank with confidence."]}, "run_times": {"this_property": ["Our DFT code, r²SCAN+U single point with Bader charges (56 atoms, 64 k-points, spin-polarised): 5.3 min on 16 vCPUs (Intel Xeon)."]}}